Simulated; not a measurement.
{"formula": "Fr3CoO3", "space_group": "P2_1/m", "property": "band gap", "method": {"name": "HSE06, without phonons or spin–orbit coupling, but for the values that name the coupling", "program": "dft", "known_error": "In our tests on 44 magnetic insulators of 3d metals, HSE06 missed the measured gap, mostly an edge of absorption, by 0.7 eV on average, and was usually too wide."}, "notes": ["Whether the gap is direct is judged in the zone of the magnetic cell, which is twice as large as the crystal's primitive cell and folds its bands.", "Excitations within a partly filled d shell can absorb light far below this gap.", "That is with the moments along c, and is only an estimate, since a magnet's band edges may be other states in the two methods.", "The remaining notes are on the crystal's structure and ground state.", "Nearly all the compounds of Fr from which the hull is built are copies of like elements' compounds, so a missing competing phase is likelier than usual.", "r²SCAN+U+rVV10 can choose the wrong magnetic order, or give one to a crystal that really has none."], "structure": {"cell": {"a": 7.694, "b": 6.157, "c": 7.912, "beta": 101.52}, "sites": [["Fr", "2e", 0.0967, 0.25, 0.3051], ["Fr", "2e", 0.6244, 0.25, 0.4099], ["Fr", "2e", 0.6776, 0.25, 0.9192], ["Co", "2e", 0.2008, 0.25, 0.7792], ["O", "2e", 0.2932, 0.25, 1.002], ["O", "2e", 0.3573, 0.25, 0.6383], ["O", "2e", 0.9729, 0.25, 0.6828]], "relaxed_in": "r²SCAN+U+rVV10 (U = 2.3 eV on Co)", "starting_structure": "a guess, made by putting other elements into another crystal's structure, with its cell estimated from like compounds, by learned potentials and a fit to DFT's volumes"}, "values": {"band_gap_eV": 3.17, "gap_type": "direct", "least_direct_gap_eV": 3.17, "band_gap_with_spin_orbit_eV": 3.17, "sizes_of_the_largest_moments_within_atomic_spheres_μB": {"Co": 2.72, "O": 0.34}}, "ground_state": {"method": "r²SCAN+U+rVV10", "program": "dft", "energy_above_hull_meV_per_atom": 0, "band_gap_eV": 2.21, "band_gap_with_spin_orbit_eV": 2.21, "magnetic_order": "antiferromagnetic"}, "notes_on_the_results": {"notes": ["Spin–orbit coupling doesn't change the gap in r²SCAN+U+rVV10 on this structure, and so is taken not to change HSE06's."]}, "run_times": {"this_property": ["HSE06 single point with band energies (28 atoms, 9 k-points, bands at 1 k-point, spin-polarised): 64 s on 32 vCPUs (Intel Xeon)."]}}